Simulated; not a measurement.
{"formula": "Ag3BO3", "space_group": "R-3c", "property": "point defect", "of": {"defect": "Ge on B's site"}, "method": {"name": "r²SCAN supercell at one k-point, searched from several starting structures in PBEsol, corrected for its size, and set against HSE06's band edges", "program": "VASP 6.6.1, with our DFT code for the band edges and the permittivity, and pydefect 0.10.1 for the correction"}, "notes": ["Charges from +1 to −1 were calculated, in a supercell of 56 atoms whose images lie 9.9 Å apart. There, at one mean-value k-point, away from Γ, VASP relaxed eight defect structures with PBEsol, and then, with r²SCAN, the best at each charge that the defect held. A relaxation stops, often at its first step in the second functional, once it is predicted to gain under 4 meV more in the first or 8 meV in the second, and that gain is counted. One that runs out of steps may have up to 50 meV left. The size correction (after Kumagai and Oba) uses a static permittivity of 9.0 to 14.2 by axis.", "Only the nearest neighbours are listed, so longer bonds may be left out.", "The remaining notes are on the crystal's structure and ground state.", "r²SCAN puts Cu's and Ag's filled d levels too high, so such a compound's gap is typically 0.8 to 1.5 eV too narrow, and can close."], "caution": "Some of these results are doubtful; see the notes after them.", "values": {"host_band_gap_eV": 2.21, "stable_charges": [1, 0, -1], "transition_levels": [{"charges": "+1/0", "above_valence_band_eV": 1.06, "below_conduction_band_eV": 1.16}, {"charges": "0/-1", "above_valence_band_eV": 1.63, "below_conduction_band_eV": 0.59}], "formation_energy_with_fermi_level_at_valence_band_top_eV": {"+1": 1.59, "0": 2.64, "-1": 4.27}, "formation_energy_with_fermi_level_in_mid_gap_eV": 2.64, "growth_for_these_energies": {"chemical_potentials_from_elements_at_0_K_eV": {"Ge": -4.85, "B": -5.99}, "in_equilibrium_with": ["solid Ag₃O from the Materials Project", "solid Ag₃B₅O₉ from the Materials Project", "solid Ag₅GeO₄ from the Materials Project"]}, "unpaired_electrons": {"+1": 0, "0": 1, "-1": 0}, "capture_of_a_carrier": {"charge_before": 1, "captures": "electron", "zero_phonon_line_eV": 1.16, "relaxation_energy_eV": 0.4, "mean_phonon_energy_meV": 50, "huang_rhys_factor": 7.9, "classical_barrier_to_nonradiative_capture_eV": 0.37, "emission_peak_if_radiative_eV": 0.76, "emission_width_at_300_K_eV": 0.38}}, "structure": {"cell": {"a": 9.93, "c": 13.399}, "sites": [["Ag", "36f", 0.0025, 0.4945, 0.1232], ["B", "12c", 0, 0, 0.1252], ["O", "36f", 0.0093, 0.143, 0.1247]], "relaxed_in": "r²SCAN", "starting_structure": "a measured one from the Crystallography Open Database"}, "ground_state": {"method": "r²SCAN", "program": "our DFT code", "energy_above_hull_meV_per_atom": 0, "magnetic_order": "none"}, "notes_on_the_results": {"notes": ["Aligned by the mean electrostatic potential, HSE06's valence-band top lies 0.73 eV below r²SCAN's, and its conduction-band bottom 0.28 eV above r²SCAN's, whose gap is 1.20 eV with the supercell's settings. Unless it is said below, a deep level stays put while those edges move, so its depth changes by that edge's shift.", "At a charge of +1, it has 3 O at 1.75 Å, where B had 3 O at 1.38 Å, and lies 0.4 Å off the site. At a charge of 0, with one unpaired electron and 63% of the atoms' spin on one Ge and three O, it has 3 O at 1.80 Å, where B had 3 O at 1.38 Å, and lies 0.5 Å off the site. At a charge of −1, it has 3 O at 1.85 Å, where B had 3 O at 1.38 Å, and lies 0.6 Å off the site.", "By these energies the crystal can't form from O₂ at 1000 K and 1 bar (−1.10 eV for O), so the growth that needs the least of that gas is taken, whether or not it is the best.", "At a charge of +1 the defect can capture an electron from the conduction-band bottom, which frees 1.16 eV. The atoms then move, by 2.8 amu^½ Å in mass-weighted distance, and give 0.40 eV to phonons, so the emission peaks at 0.76 eV. Of that relaxation, 0.18 eV is the correction for the cell's size, mostly for the ions' polarisation beyond it. The motion and its forces are only those within the cell. By the forces that set off that motion, the phonons' mean energy is 50 meV, and so the Huang–Rhys factor is 7.9. That makes the band 0.33 eV wide at half its height in the cold, and 0.38 eV at 300 K. The two states' parabolas cross 0.37 eV up, which is the classical barrier to capture without light. Any error in HSE06's gap passes into these energies. Stiff modes rule the phonons' mean energy, so the Huang–Rhys factor is a lower bound. In our tests in GaN, this method's emission peaks were 0.15 to 0.9 eV too low.", "The supercell's shape and volume were held, and the strain around this Ge reaches its images, so the formation energies may be too high or too low."], "on_the_method": {"known_error": "Twenty donors' levels were 0.15 eV from measured ones on average, but the seven deeper than 0.1 eV were 0.4 off and the worst 1.4; formation energies were 0.5 eV off for Schottky and Frenkel pairs, nearly all in halides, and a like calculation of neutral oxygen vacancies was 0.8 eV off."}}, "run_times": {"this_property": ["Our DFT code, r²SCAN single point (28 atoms, 32 k-points): 12 s on 4 vCPUs (AMD EPYC).", "Our DFT code, HSE06 single point with band energies (28 atoms, 50 k-points, bands at 2 k-points): 3.4 min on 16 vCPUs (AMD EPYC).", "Our DFT code, r²SCAN single point with band energies (28 atoms, 54 k-points, bands at 4 k-points): 17 s on 4 vCPUs (AMD EPYC).", "Our DFT code, r²SCAN DFPT Γ-point phonons, permittivity and Born charges with their ground state (28 atoms, 80 k-points, further k-points of its own for the field's response): 3.0 min on 16 vCPUs (AMD EPYC).", "pydefect, finite-size charge corrections, 8 runs: 2 to 3 s each on 4 vCPUs (AMD EPYC), summing to 22 s.", "Its runs, timed or not, include those on the perfect crystal, and any on an element, but not those behind its hull of competing phases."]}}